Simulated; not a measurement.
{"step": "CH3CH(CH3)OH* → CH3C(CH3)OH* + H*", "covered_by": "hfac*, 2 in the cell, or 1.3 a nm²", "abbreviations": {"hfac": "hexafluoroacetylacetonate, C5HO2F6"}, "face": "Ru(0001)", "about": "Part of a network of reactions for the thermal atomic layer deposition of Ru on itself. The slab was cut from the crystal at rev-vdW-DF2's lattice (a = 2.711, c = 4.276 Å), and is 6.4 Å thick, with its lowest 50% of atoms held. In rev-vdW-DF2's tests of this slab with Cl, CO and an adatom, a finer k-mesh than the energies' moved an energy of adsorption by up to 0.01 eV (0.5%), a wider cell (where the site was the same) by 0.01 eV (0.6%), and more held layers by 0.07 eV (3.3%), where the percentages are of those energies' mean size.", "method": "Plane-wave PAW DFT in our DFT code. rev-vdW-DF2 made the structures and vibrations, from starts that learned potentials proposed, and r²SCAN+rVV10, optB88-vdW and RPBE are single points on those structures. optB88-vdW is close kin to rev-vdW-DF2, so their agreement shows little. RPBE has no dispersion, so it binds large fragments too weakly, to the slab and to each other. A star marks what is adsorbed. Energies are electronic, with no zero-point energy unless they say so. PET-MAD ran with D3 dispersion. The slab is Ru100, with its lowest 50 atoms held, in a cell of 1.59 nm² by 25 Å, with a dipole correction. Its k-mesh is 2×2 shifted for structures and 3×3 shifted for energies, which are extrapolated from a Gaussian smearing of 0.2 eV. Each energy had a search for lower electronic states. rev-vdW-DF2's also tested for a magnet, and the other methods have spin only where it found one. In a bond or a structure the slab's atoms are marked (s) and the layer's (l), and z is from the slab's highest atom under the layer alone. Atoms count as bonded within 1.22 times the sum of their covalent radii plus 0.1 Å, and hollows of different stacking aren't told apart. Wavenumbers are with the slab held still, so by the reduced mass the stretch of a bond to one of its atoms is too low, by up to about half where that atom is much the lighter. The layer is held still too, so the stretch of a heavy atom's bond to one of its light atoms can be several times too low. The layer's copies are spectators, and whatever the equation names is added to them. Every structure has that same count, which stay whole on the slab but are arranged anew, and its energy is taken against the layer alone, as its own search arranged it, which needn't be the lowest way. What is added can squeeze the spectators into the rest of a small cell, which can cost more than on a wide face at this coverage. Only a metal atom that is added, bare or in a complex, may bond to spectators, and not if one of its ligands is their like. Any other bond to one counts as another species, and so as another step. Whether such a layer would form, or last at a process's temperature, isn't tested here. Each reactant and product is at its lowest found, in a cell of its own with the whole layer.", "the_layer_alone_in_rev-vdW-DF2": {"copies_by_their_bonds": {"C to 1 Ru (×2); C to 2 Ru; O to 2 Ru (×2)": 2}}, "search": "The learned potential PET-MAD began 18 scans and 40 guesses with the bonds half made, tried tops in 112 further arrangements of the spectators, and refined the lowest. DFT tried 3 of its lowest paths, and a lower one may exist. Moves between sites, of the spectators too, are taken to be faster than the step.", "known_errors": ["Against 15 barriers of small molecules on Ru, Rh, Ir and NiAl, derived from measurements (three are those of functionals that match molecular beams, one of them RPBE), the mean absolute error was 0.41 eV (46% of the mean size) in rev-vdW-DF2, 0.50 (55%) in r²SCAN+rVV10, 0.35 (39%) in optB88-vdW and 0.16 (18%) in RPBE. On average rev-vdW-DF2 put the 7 from the gas 0.56 eV (77%) too low, the 5 splittings on the surface 0.29 eV (31%) too low and the 3 recombinations 0.28 eV (22%) too high. In rev-vdW-DF2, 29 differences between them of over 0.2 eV (0.87 on average) were 58% off, and 86% had the right sign. So rev-vdW-DF2 missed our pass mark (0.2 eV and 25%, with differences under 50% off and 85% right in sign). RPBE met it. Trends between faces are barely tested. No measured case had a halogen, a precursor or a large ligand, or was on Mo or a silicide.", "That check is of clean faces. Among spectators only two values were checked, water's binding among O on Ru and CO's barrier to burning among O on Rh (with 0.44 of a layer, against the measured 0.5), and the mean absolute error was 0.18 eV (20% of the mean size) in rev-vdW-DF2, 0.33 (37%) in r²SCAN+rVV10, 0.18 (21%) in optB88-vdW and 0.27 (30%) in RPBE. These are too few for a pass.", "A lower arrangement may exist. A fragment that is no step's reactant has seldom had such a start.", "Of 161 random states and tops on covered faces, a search twice as long from another seed found one lower by over 0.1 eV for 29 (18%), by 1.12 eV at most, and only a higher one for 25. It found one for 1 of the 2 that had none.", "In 14 random cases with no spin in the narrower cells, VASP's r²SCAN+rVV10 gave the saddles' heights over their two ends within 0.008 eV of this program's on average (1.0% of their mean size), and 0.04 eV at worst."], "outcome": "The top is a saddle that was converged on DFT's forces, with a negative curvature along its mode. DFT relaxations from its two sides gave the structures before and after it. Those could stop at 0.05 eV/Å, so either may be a shelf and no true minimum.", "top_above_the_reactants_eV": {"covered": {"rev-vdW-DF2": 0.92, "r²SCAN+rVV10": 0.85, "optB88-vdW": 1.07, "RPBE": 1.28, "range": "0.43 eV, 42% of their mean size (0.22 eV without RPBE)"}, "clean": {"rev-vdW-DF2": 0.81, "r²SCAN+rVV10": 0.78, "optB88-vdW": 0.92, "RPBE": 1.16}}, "top_above_the_free_molecule_eV": {"covered": {"rev-vdW-DF2": -0.48, "r²SCAN+rVV10": -0.7, "optB88-vdW": -0.51, "RPBE": 1.0, "range": "1.70 eV, 253% of their mean size (0.22 eV without RPBE)", "signs": "differ, but only by RPBE's"}, "clean": {"rev-vdW-DF2": -0.1, "r²SCAN+rVV10": -0.32, "optB88-vdW": -0.05, "RPBE": 1.14}}, "rise_of_the_top_from_the_clean_face_eV": {"rev-vdW-DF2": -0.38, "r²SCAN+rVV10": -0.38, "optB88-vdW": -0.46, "RPBE": -0.14, "range": "0.32 eV, 94% of their mean size (0.08 eV without RPBE)", "signs": "agree"}, "rates": {"about": "By transition-state theory, at kT/h over the highest in free energy of the top and the two sides, with no tunnelling, diffusion or count of equivalent paths. Where two fragments meet, a constant is per site, and is to be multiplied by both coverages. The adsorbate's atoms vibrate harmonically on a rigid slab, with imaginary modes and those under 50 cm⁻¹ raised to that, which understates the entropy of what is loosely bound. They leave out the layer's own vibrations and the entropy of its arrangements. The products apart have no energy here, so no rise to them is counted.", "°C": [200, 300, 400], "forward": {"rev-vdW-DF2_zero_point_change_to_the_top_eV": -0.17, "rev-vdW-DF2_prefactor_over_the_top_at_300_°C_per_s": "2.7e+12", "log10_rate_constant_per_s": {"rev-vdW-DF2": [4.3, 5.8, 6.8], "r²SCAN+rVV10": [5.1, 6.4, 7.4], "optB88-vdW": [2.7, 4.5, 5.7], "RPBE": [0.5, 2.6, 4.1], "range": [4.6, 3.8, 3.3], "range_without_RPBE": [2.4, 1.9, 1.7]}}, "from_the_gas": {"about": "Of an ideal gas that is trapped at every collision, and then either leaves or takes this step, on 15 sites a nm². It assumes a free way to where the path begins, which may be a ready hole in the layer, so the real chance may be orders of magnitude lower.", "collisions_per_site_and_s_at_10_Pa": [10000.0, 9500.0, 8700.0], "log10_chance_per_collision_if_the_way_in_is_free": {"rev-vdW-DF2": [0.0, -0.2, -0.6], "r²SCAN+rVV10": [0.0, 0.0, 0.0], "optB88-vdW": [0.0, -0.1, -0.4], "RPBE": [-14.6, -12.8, -11.6], "range": [14.6, 12.8, 11.6], "range_without_RPBE": [0.0, 0.2, 0.6]}}}, "in_rev-vdW-DF2": {"apart": {"CH3CH(CH3)OH*": "O to 1 Ru", "H*": "H to 3 Ru"}, "along_the_path": {"before": {"eV_against_the_top_on_the_structures_mesh": -0.76, "parting_C5–H6_Å": 1.12, "bonded": "O to 1 Ru"}, "top": {"eV_against_the_top_on_the_structures_mesh": 0.0, "parting_C5–H6_Å": 1.53, "bonded": "C to 1 Ru; H to 1 Ru; O to 1 Ru"}, "after": {"eV_against_the_top_on_the_structures_mesh": -0.8, "parting_C5–H6_Å": 2.67, "bonded": "C to 1 Ru; H to 3 Ru; O to 1 Ru"}}, "at_the_top": {"bonds_to_the_slab_Å": {"C5–Ru(s)": [2.4], "H6–Ru(s)": [1.64], "O11–Ru(s)": [2.22]}, "own_bonds_Å": {"C1–C5": 1.51, "C5–C7": 1.52, "C5–O11": 1.46}, "bader_charge_e": 0.05, "bader_charges_e": {"C1": 0.03, "C5": 0.32, "C7": 0.02, "O11": -1.04}, "work_function_eV": {"the_layer_alone": 5.59, "with_it": 5.1}, "wavenumbers_cm-1": "810i 77 105 113 177 239 267 276 322 392 445 490 520 735 858 885 914 978 1059 1103 1133 1335 1348 1359 1378 1412 1430 1437 1986 2771 2933 2936 3007 3013 3033 3103", "to_the_nearest_spectators_Å": ["H12–O(l) 1.68", "H6–O(l) 3.08"], "structure_Å": "C1 0.00 0.00 2.77; H2 0.57 0.71 2.13; H3 0.46 0.07 3.77; H4 -1.04 0.35 2.83; C5 0.09 -1.43 2.28; H6 -1.22 -1.62 1.50; C7 -0.44 -2.42 3.30; H8 -1.47 -2.16 3.60; H9 0.20 -2.40 4.20; H10 -0.46 -3.45 2.90; O11 1.50 -1.70 2.05; H12 1.69 -2.66 2.25; Ru(s) -0.59 -1.58 -0.02; Ru(s) 2.07 -1.53 -0.08; O(l) 2.00 -4.22 1.69; O(l) -4.11 -0.55 1.66"}}, "notes": ["Some of the clean face's values are from a cell of another width."], "doubts": ["The barrier to getting through the layer from the gas has no estimate here, and may be what limits this step."], "run_times": ["a search for a fragment's layers with the learned potential PET-MAD (212 atoms): 6,185 s on 16 vCPUs (AMD EPYC).", "anneals by molecular dynamics, and relaxations with a learned potential, and not DFT (128 atoms): 89 s on one shared H100.", "relaxations with a learned potential, and not DFT (128 atoms): 2 s on one shared H100.", "rev-vdW-DF2 relaxation of a slab in our DFT code, 4 runs (128 atoms): 179 to 399 s each on 16 vCPUs (AMD EPYC, Intel Xeon).", "a run of our DFT code that needed more memory (128 atoms): 363 s on 16 vCPUs (AMD EPYC).", "rev-vdW-DF2 single point on a slab in our DFT code, with a search for lower electronic states (128 atoms): 447 s on 32 vCPUs (AMD EPYC).", "a search for a fragment's poses with the learned potential PET-MAD (112 atoms): 652 s on 16 vCPUs (Intel Xeon).", "a search for a step's saddles with the learned potential PET-MAD, 2 runs (112 to 140 atoms): 1,329 to 5,229 s each on 16 vCPUs (Intel Xeon).", "a search for a fragment's poses among spectators with the learned potential PET-MAD (140 atoms): 617 s on 16 vCPUs (AMD EPYC).", "rev-vdW-DF2 search for a saddle and its ends in our DFT code, with the learned potential PET-MAD choosing the steps (140 atoms): 1,897 s on 16 vCPUs (AMD EPYC).", "rev-vdW-DF2 single point on a slab in our DFT code, with a search for lower electronic states, 3 runs (128 to 140 atoms): 69 to 3,109 s each on 16 vCPUs (AMD EPYC, Intel Xeon).", "r²SCAN+rVV10 single point on a slab in our DFT code, with a search for lower electronic states, 2 runs (128 to 140 atoms): 527 to 574 s each on 16 vCPUs (Intel Xeon).", "optB88-vdW single point on a slab in our DFT code, with a search for lower electronic states, 2 runs (128 to 140 atoms): 141 to 244 s each on 16 vCPUs (AMD EPYC, Intel Xeon).", "RPBE single point on a slab in our DFT code, with a search for lower electronic states, 2 runs (128 to 140 atoms): 119 to 192 s each on 16 vCPUs (AMD EPYC, Intel Xeon).", "rev-vdW-DF2 force constants of an adsorbate by finite differences in our DFT code, 2 runs (140 atoms): 1,563 to 2,040 s each on 16 vCPUs (AMD EPYC, Intel Xeon)."]}